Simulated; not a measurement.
{"formula": "TiTaAlC", "space_group": "P6_3mc", "property": "Bader charges", "method": {"name": "r²SCAN, with Bader's analysis of the density", "program": "our DFT code", "known_error": "In our tests on over 100 crystals, our DFT code's and VASP's mean charges of an element differed by 0.01 e in the median, and by about 0.3 e at most, in perchlorates, where our DFT code's match a calculation with all the electrons."}, "notes": ["A Bader charge is not an oxidation state: in a salt it's usually smaller, and in an alloy it also counts how the atoms share the space.", "Our own script averages the atoms' charges, and gives any maximum of the density on a bond between two like atoms of a non-metal or metalloid to those atoms.", "Electrons between the atoms, as in an electride, count as an atom's unless the density has a maximum there.", "The values leave out spin–orbit coupling."], "caution": "The crystal's structure or ground state is in some doubt; see the notes after the results.", "values": {"mean_charges_e": {"Ti": 1.44, "Ta": 1.05, "Al": -0.48, "C": -2.01}, "mean_basin_volumes_Å3": {"Ti": 10.0, "Ta": 15.0, "Al": 19.3, "C": 11.8}}, "structure": {"cell": {"a": 3.058, "c": 13.834}, "sites": [["Ti", "2b", "1/3", "2/3", 0], ["Ta", "2b", "1/3", "2/3", 0.3251], ["Al", "2b", "1/3", "2/3", 0.6622], ["C", "2a", 0, 0, 0.4171]], "relaxed_in": "r²SCAN", "starting_structure": "a calculated one from the Open Quantum Materials Database"}, "ground_state": {"method": "r²SCAN", "program": "our DFT code", "energy_above_hull_meV_per_atom": 0, "magnetic_order": "none"}, "notes_on_the_results": {"notes": ["The remaining notes are on the crystal's structure and ground state.", "Learned potentials relaxed some other structures of this formula and put them higher, and DFT didn't calculate them, so one may still be lower."]}, "run_times": {"this_property": ["Our DFT code, r²SCAN single point with Bader charges (8 atoms, 1,024 k-points): 38 s on 4 vCPUs (AMD EPYC)."]}}